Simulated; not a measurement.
{"property": "capture of carriers at a defect's level", "host": "monoclinic HfO₂", "formula": "HfO2", "space_group": "P2_1/c", "defect": "Mg on a site of Hf next to N on a site of O", "symbol": "Mg_Hf–N_O", "level": "(0/-1)", "lies_on": "site 2 of O's 2 kinds (3 Hf at a mean 2.08 Å in the crystal)", "method": "Every value is calculated by DFT, and not measured, in our plane-wave PAW DFT code. Each is under its method's name: the screened hybrid HSE06; DD-r²SCAN, which is r²SCAN with a share of 1/ε∞ = 0.22 of unscreened exact exchange; the middle-range hybrid HISS; or plain r²SCAN, whose gap is too narrow. The cell has 144 sites, on r²SCAN's lattice, with one mean-value k-point and smooth cutoffs centred on 510 eV (HSE06 and HISS) and 540 eV (DD-r²SCAN and r²SCAN). Each charge's start came from a search of many sites, shapes and spins in r²SCAN and HSE06, on an earlier build. HSE06 relaxed those starts. To find two states that a downhill path joins, one charge's structure is then given the other charge and relaxed. Each method relaxed both states at those spins, and followed each along the line through the minima, with closed shells kept unpolarised. Lower electronic states were searched for at both minima's structures, and not at the other points. The points take a looser SCF tolerance than the default, which moved a test's energy by under 0.2 meV. Where the carrier leaves its orbital on the defect, the difference of the two curves is extended as a straight line. Levels have Kumagai and Oba's correction (Phys. Rev. B 89, 195205), and count from that method's own band edges. The ions beyond the cell are added, as a second vibration that a point charge displaces, to the relaxation energies, Huang–Rhys factors, light, barriers and cross-sections. Cross-sections follow Alkauskas, Yan and Van de Walle (Phys. Rev. B 90, 075202), on each method's anharmonic curves. All take HSE06's electron–phonon coupling with the bands within 26 meV of the edge, uncorrected for the cell's charge, and a point charge's Sommerfeld factor at HSE06's harmonic mean mass. That analysis is by our own code. There is no spin–orbit coupling, dispersion term, vibrational entropy or narrowing of the gap by vibrations.", "lab_check": {"result": "This kind missed most of the marks that were set before it was compared with measurements. Only its levels passed. The figures are HSE06's, mostly for Si, Ge and GaN, and no gate oxide or silicon nitride was checked.", "levels": "Passed in HSE06 and DD-r²SCAN, and missed in the other two. 55 of 57 were found, and missed by 0.13 eV on average (10% of the gap), and by up to 0.67. DD-r²SCAN's missed by 0.13, HISS's by 0.18 and r²SCAN's by 0.28. Differences within a host missed by 0.14 eV, which is 90% of their mean size, though those over 0.2 eV had the right sign in 93% of pairs. The only three in oxides (Ga₂O₃ and ZnO) were all about 0.4 eV too shallow (34 to 71% of their depth). HSE06's gaps of GaN and AlN are 8% too narrow, and the other hybrids' 5 to 16% too wide. Oxides' gaps may be further off.", "relaxation_energies": "Missed. 20 were too large by 0.17 eV on average (53% of the measured mean), as an offset and not a factor, and the other hybrids' were larger still. In GaN about 0.07 eV of that comes from how the measured ones are defined. Changes within a host were good to 28%, and those over 0.1 eV had the right sign in 96% of pairs. Ten phonon energies were 37% too low, largely as they leave out the ions beyond the cell.", "light": "Missed. All 16 energies were too low, by 0.45 eV on average (17%; DD-r²SCAN's missed by 12% and HISS's by 11%) and by up to 1.3 in ZnO, though changes over 0.2 eV within a host all had the right sign. Ten widths in GaN were within 11% on average, but their order was unreliable.", "cross_sections": "Missed badly. 30 of 44 got a value. The 16 that release under three times their relaxation energy were off by a median factor of 10, and by up to 10⁵. The other 14 were off by a median factor of about 6,000, and by up to 10¹⁰ or more, nearly all too low, as were all 7 at attractive centres.", "barriers": "Missed. The cross-sections' own had a value for only 11, which missed by 0.02 eV on average, or as much as their size. Of the 16 classical barriers on the curves, 8 were under 0.1 eV, and the rest were 0.12 to 2.3 eV. So a high barrier or a small cross-section here doesn't show that the real capture is slow."}, "known_error": "A random sample, of 69 levels of 25 defects, was repeated in HSE06 in a cell about twice as large, at one k-point. In gaps over 2 eV the levels moved by 0.3% of the gap on average, the relaxation energies by 1.5% of their mean and the barriers by 5% of theirs. In narrower gaps those were 1.3%, 7% and 27%, the last mostly in a few cases. Cross-sections typically moved under twofold, but at worst by over 10⁵ (in Ge). By the later, fuller set of those repeats, about one in nine distances between the minima, and one in seven Huang–Rhys factors, moved by 10% or more. Searching 26 crossings in all coordinates changed their barriers by about 20% of their mean, and lowered 5 by over 0.1 eV. In a small cell, VASP's HSE06 repeated 172 sums of the two relaxation energies to 0.3% of their mean in the wider gaps, and to 0.5% in the narrower. In one more it ended in another electronic state, and was 55% higher. A barrier that rests on an extended curve is rough. Searching 61 defects again, with three times the random moves, found a lower state at 7 of their 183 stable charges (4%).", "definitions": "Q is the mass-weighted distance along the straight line from the higher charge's minimum (x = 0) to the lower's (x = 1). A charge's relaxation energy is its energy at the other's structure above its own minimum. Its phonon energy is from the cell's curvature along Q about that minimum, and its Huang–Rhys factor counts the phonons in its relaxation. A barrier on the curves is the least classical energy at which the two states meet, with the carrier at its band's edge. Tunnelling or a crossing off the line can make a real activation energy far lower, and a repulsive centre's field adds to it. Marcus's is (released − λ)²/4λ, for the mean relaxation energy λ, where the two are within twofold. A capture is inverted if it releases more than the final charge's relaxation energy. Light's energies are vertical ones, between the level and that band's edge. They're given where they lie in the gap and both charges keep the carrier on the defect, and don't show that it glows. A width is at half height, for a Gaussian. It takes one vibration along the line for all those in the cell, and so is narrower than they would give wherever soft and stiff ones both take part. A cross-section is for direct capture by many phonons alone, into one final structure, and is the coefficient over √(3kT/m), with the density-of-states mass. It leaves out capture through excited or hydrogen-like states, other vibrations, Auger capture and light, so a real one can be far larger. The carrier is taken to be in its band, though many oxides trap holes by themselves. A host's atom between the sites, with an empty site beside it, has sometimes just swung aside by about 1 Å, with its bonds whole. A small v is a vacancy.", "notes_with_values_in_HSE06_unless_they_name_another_method": ["In this host HSE06 traps a hole with no defect, about 0.11 eV from its band's edge. So a defect binds one only by as much as its level is deeper than that.", "Some of these results are doubtful; see the notes after them."], "band_gap_eV": {"HSE06": 5.72, "DD-r²SCAN": 6.58, "HISS": 6.58, "r²SCAN": 4.59}, "level_above_valence_band_eV": {"HSE06": 2.87, "DD-r²SCAN": 3.36, "HISS": 3.52, "r²SCAN": 2.07}, "distance_between_the_minima_u½Å": {"HSE06": 3.35, "DD-r²SCAN": 3.34, "HISS": 3.28, "r²SCAN": 3.36}, "longest_move_of_an_atom_Å": {"HSE06": 0.25, "DD-r²SCAN": 0.24, "HISS": 0.22, "r²SCAN": 0.27}, "part_of_each_relaxation_energy_from_ions_beyond_the_cell_eV": 0.28, "states": [{"charge": 0, "net_spin_μB": 1, "structure_in_HSE06": "One Mg lies on a 7-fold site of Hf, with 6 O at 2.00 to 2.29 Å and 1 N at 2.37 Å. One N lies 0.73 Å from a 3-fold site of O, with 1 O at 1.36 Å, 2 Hf at 2.21 to 2.24 Å and 1 Mg at 2.37 Å. Those two atoms are 2.37 Å apart. Of the host's other atoms, these have drawn apart: Hf–O from 2.14 to 3.07 Å.", "relaxation_energy_eV": {"HSE06": 1.42, "DD-r²SCAN": 1.47, "HISS": 1.53, "r²SCAN": 1.3}, "phonon_energy_meV": {"HSE06": 30, "DD-r²SCAN": 31, "HISS": 32, "r²SCAN": 29}, "Huang_Rhys_factor": {"HSE06": 41.0, "DD-r²SCAN": 42.0, "HISS": 42.0, "r²SCAN": 39.0}}, {"charge": -1, "net_spin_μB": 0, "structure_in_HSE06": "One Mg lies on a 7-fold site of Hf, with 6 O at 2.04 to 2.39 Å and 1 N at 2.22 Å. One N lies 0.76 Å from a 3-fold site of O, with 1 O at 1.50 Å, 3 Hf at 2.12 to 2.92 Å and 1 Mg at 2.22 Å. Those two atoms are 2.22 Å apart. Of the host's other atoms, these have drawn apart: Hf–O from 2.14 to 2.84 Å.", "relaxation_energy_eV": {"HSE06": 1.39, "DD-r²SCAN": 1.43, "HISS": 1.48, "r²SCAN": 1.31}, "phonon_energy_meV": {"HSE06": 29, "DD-r²SCAN": 29, "HISS": 30, "r²SCAN": 27}, "Huang_Rhys_factor": {"HSE06": 42.0, "DD-r²SCAN": 43.0, "HISS": 43.0, "r²SCAN": 41.0}}], "electron_capture": {"reaction": "Mg_Hf–N_O(0) + e⁻ → Mg_Hf–N_O(-1)", "centre": "neutral", "energy_released_eV": {"HSE06": 2.85, "DD-r²SCAN": 3.22, "HISS": 3.05, "r²SCAN": 2.52}, "Marcus's_barrier_eV": {"HSE06": 0.37, "DD-r²SCAN": 0.54, "HISS": 0.4, "r²SCAN": 0.28}, "emitted_light_eV": {"HSE06": 1.46, "DD-r²SCAN": 1.79, "HISS": 1.58, "r²SCAN": 1.21}, "its_width_at_0_K_eV": {"HSE06": 0.55, "DD-r²SCAN": 0.56, "HISS": 0.57, "r²SCAN": 0.53}, "absorbed_light_that_frees_the_carrier_eV": {"HSE06": 4.27, "DD-r²SCAN": 4.68, "HISS": 4.58, "r²SCAN": 3.82}, "direct_multiphonon_cross_section_at_300_K_cm²": {"HSE06": 5.3e-20, "DD-r²SCAN": 6.1e-22, "HISS": 2e-20, "r²SCAN": 7.7e-19}, "its_range_among_the_hybrids_in_decades": 1.9, "in_HSE06": {"coupling_eV_per_u½Å": 0.0088, "coupling_taken_at": "Mg_Hf–N_O(-1)", "Sommerfeld_factor_at_300_K": 1.0, "coefficient_at_300_K_cm³_per_s": 4.9e-13, "cross_section_cm²": {"150 K": 7.1e-21, "450 K": 3.4e-19}, "its_activation_energy_near_300_K_eV": 0.11}}, "hole_capture": {"reaction": "Mg_Hf–N_O(-1) + h⁺ → Mg_Hf–N_O(0)", "centre": "attractive", "energy_released_eV": {"HSE06": 2.87, "DD-r²SCAN": 3.36, "HISS": 3.52, "r²SCAN": 2.07}, "barrier_rests_on_an_extended_curve_in": "HSE06", "Marcus's_barrier_eV": {"HSE06": 0.38, "DD-r²SCAN": 0.63, "HISS": 0.68, "r²SCAN": 0.11}, "emitted_light_eV": {"HSE06": 1.45, "DD-r²SCAN": 1.9, "HISS": 2.0, "r²SCAN": 0.77}, "its_width_at_0_K_eV": {"HSE06": 0.55, "DD-r²SCAN": 0.56, "HISS": 0.58, "r²SCAN": 0.52}, "absorbed_light_that_frees_the_carrier_eV": {"HSE06": 4.26, "DD-r²SCAN": 4.79, "HISS": 5.0, "r²SCAN": 3.38}, "doubts_on_the_cross_section": "An attractive centre often captures much faster through its hydrogen-like states.", "direct_multiphonon_cross_section_at_300_K_cm²": {"HSE06": 4.6e-18, "DD-r²SCAN": 1.2e-20, "HISS": 5.9e-21, "r²SCAN": 4.1e-15}, "its_range_among_the_hybrids_in_decades": 2.9, "in_HSE06": {"coupling_eV_per_u½Å": 0.014, "coupling_taken_at": "Mg_Hf–N_O(0)", "Sommerfeld_factor_at_300_K": 15.0, "coefficient_at_300_K_cm³_per_s": 3e-11, "cross_section_cm²": {"150 K": 7.5e-19, "450 K": 2.5e-17}, "its_activation_energy_near_300_K_eV": 0.1}}, "agreement_between_methods": {"the_level_lies": {"in the gap's upper half": "HSE06, DD-r²SCAN and HISS", "in the gap's lower half": "r²SCAN"}, "the_lower_barrier_on_the_curves_is": {"neither, within 0.05 eV or both too high": "HSE06 and DD-r²SCAN", "the electron's": "HISS", "the hole's": "r²SCAN"}, "the_electron's_capture_is": {"inverted": "HSE06, DD-r²SCAN, HISS and r²SCAN"}, "the_hole's_capture_is": {"inverted": "HSE06, DD-r²SCAN, HISS and r²SCAN"}, "range_of_λ_among_the_hybrids_as_percent_of_its_mean": 7}, "atoms_in_HSE06": {"orbital_that_takes_the_carrier": "By Löwdin's projections at x = 0.5 and one k-point, which can make like atoms differ, it has 60% on N1 (mostly p) and 14% on O1 (mostly p), and 1% on the half of the atoms that is furthest from the defect.", "bonds_and_near_distances_that_change_most_Å_from_0_to_-1": ["Hf3–O1 3.065 → 2.835", "Mg1–N1 2.369 → 2.216", "O1–N1 1.363 → 1.501", "O10–Hf1 2.193 → 2.320", "Hf2–O9 2.267 → 2.391", "O5–Mg1 2.267 → 2.386"], "columns": "atom | place at x = 0, in Å from the defect's middle | move to x = 1, in Å | moments at x = 0 and 1, in μB | Bader charges likewise", "nearest_atoms": ["Mg1 | -0.59 -0.69 -0.77 | 0.04 0.03 0.07 | 0.02 0.00 | 1.77 1.77", "N1 | 0.59 0.69 0.77 | -0.02 -0.02 -0.08 | 0.61 0.00 | -0.58 -1.05", "O1 | 0.65 1.06 -0.54 | 0.03 -0.08 -0.23 | 0.19 0.00 | -0.89 -1.00", "O2 | -1.20 -1.97 -2.17 | 0.01 0.02 0.02 | 0.00 0.00 | -1.45 -1.44", "O3 | 1.22 -1.57 -0.38 | 0.00 -0.06 -0.02 | 0.01 0.00 | -1.39 -1.38", "O4 | -1.62 -2.02 0.51 | -0.01 0.00 0.01 | 0.00 0.00 | -1.44 -1.44", "Hf1 | -0.99 1.76 1.88 | 0.10 -0.04 -0.08 | 0.02 0.00 | 2.74 2.72", "Hf2 | 2.03 -0.91 1.40 | -0.09 0.07 -0.06 | 0.02 0.00 | 2.72 2.71", "O5 | -1.51 0.64 -2.36 | -0.08 0.02 -0.03 | 0.00 0.00 | -1.43 -1.42", "O6 | -2.05 0.68 0.35 | -0.08 0.02 -0.03 | 0.02 0.00 | -1.43 -1.43", "O7 | 0.75 2.87 2.22 | -0.02 0.09 0.06 | 0.04 0.00 | -1.35 -1.36", "O8 | 3.17 0.68 0.26 | 0.04 -0.01 -0.01 | 0.01 0.00 | -1.39 -1.40", "Hf3 | -0.15 1.77 -3.42 | 0.00 -0.02 0.04 | 0.00 0.00 | 2.74 2.75", "O9 | 3.12 -1.93 3.10 | 0.00 0.00 0.01 | 0.00 0.00 | -1.41 -1.41", "O10 | -2.01 3.27 3.10 | 0.00 0.01 0.00 | 0.00 0.00 | -1.41 -1.41"]}, "curves_in_HSE06": {"columns": "x | Q in u½Å | the cell's energy in eV above its own minimum, of Mg_Hf–N_O(0) | of Mg_Hf–N_O(-1). Brackets mark a point that the curve leaves out, as one charge's electrons are changing their state there or before it, and a dash one that wasn't obtained.", "points": ["-1.42 | -4.76 | 2.603 | (6.056)", "-1.05 | -3.52 | 1.405 | 4.504", "-0.70 | -2.33 | 0.606 | 3.139", "-0.34 | -1.15 | 0.146 | 1.990", "0.00 | 0.00 | 0.000 | 1.107", "0.25 | 0.84 | 0.074 | 0.623", "0.50 | 1.67 | 0.293 | 0.277", "0.75 | 2.51 | 0.649 | 0.069", "1.00 | 3.35 | 1.134 | 0.000", "1.36 | 4.54 | 2.027 | 0.139", "1.74 | 5.82 | (3.186) | 0.598", "2.13 | 7.14 | (4.074) | 1.398", "2.55 | 8.52 | – | 2.597"]}, "host_crystal": {"primitive_cell_Å": ["5.1136 0.0000 -0.0068", "0.0000 5.1816 0.0000", "-0.8647 0.0000 5.2237"], "supercell_matrix": [[-1, 2, -1], [1, 2, 1], [2, -1, -1]], "nearest_image_Å": 12.4, "means_over_directions_in_r²SCAN": {"optical_permittivity": 4.55, "static_permittivity": 17.6, "mean_longitudinal_optical_phonon_meV": 83}, "masses_of_one_band_and_valley_in_HSE06": {"electron": {"density_of_states": 1.6, "harmonic_mean": 1.3}, "hole": {"density_of_states": 3.1, "harmonic_mean": 2.7}}}, "notes_on_the_results": {"notes_with_values_in_HSE06_unless_they_name_another_method": ["This Mg_Hf–N_O(-1) lies 0.19 eV above the lowest that was found at that charge, and so is metastable. The level between the two charges' lowest states is at 2.69 eV from the valence band's edge.", "Mg_Hf–N_O(-1) is never the lowest charge (a negative U), by at least 0.10 eV: 0 and -3 are equal at 2.59 eV from the valence band's edge, though their lowest states and its own aren't all on one kind of site."]}, "run_times": ["HSE06 relaxation and search for lower electronic states in our DFT code, 4 runs (144 atoms): 33 to 39 s each on one H100.", "HSE06 in our DFT code: both charges' relaxations, the points of both curves, and the searches for lower electronic states (144 atoms): 242 s on one H100.", "HSE06 relaxation of the perfect supercell, and band edges in the primitive cell, in our DFT code (144 atoms): 19 s on one H200.", "HSE06 electron–phonon couplings with the band edges in our DFT code (144 atoms): 179 s on one H100.", "DD-r²SCAN in our DFT code: both charges' relaxations, the points of both curves, and the searches for lower electronic states (144 atoms): 327 s on one H100.", "DD-r²SCAN relaxation of the perfect supercell, and band edges in the primitive cell, in our DFT code (144 atoms): 17 s on one H200.", "HISS in our DFT code: both charges' relaxations, the points of both curves, and the searches for lower electronic states (144 atoms): 334 s on one H100.", "HISS relaxation of the perfect supercell, and band edges in the primitive cell, in our DFT code (144 atoms): 49 s on one H200.", "r²SCAN in our DFT code: both charges' relaxations, the points of both curves, and the searches for lower electronic states (144 atoms): 1,159 s on 32 vCPUs (AMD EPYC 9755).", "r²SCAN relaxation of the perfect supercell, and band edges in the primitive cell, in our DFT code (144 atoms): 20 s on 32 vCPUs (AMD EPYC)."]}